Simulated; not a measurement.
{"title": "The residual resistivity of RuAl (CsCl type) with Cu on sites of Ru, 11.8 for each 100 of all its sites, which is 24% of its Ru sites", "composition, at.%": {"Ru": 38.2, "Al": 50.0, "Cu": 11.8}, "the perfect crystal": "RuAl (CsCl type), Pm-3m (221)", "series": ["The residual resistivity of RuAl (CsCl type) with Cu on sites of Ru", "The residual resistivity of RuAl (CsCl type) with defects, about 12 for each 100 of all the crystal's sites", "The residual resistivity of aluminides with Cu on sites of the other element, about 12 for each 100 of all the crystal's sites"], "method": "The Kubo–Greenwood formula, summed by our own script on the levels and velocities of plane-wave PAW DFT in VASP 6.6.1, in r²SCAN, PBEsol and LDA, all on structures that PBEsol relaxed at 400 eV on 2×2×2 k-points. Each method has one self-consistent run on each cell, on 8 other inequivalent k-points, at 400 eV, with a Gaussian smearing of 0.1 eV and the PBE PAW datasets Al, Cu and Ru. The runs have no spin, and no moments were tried. A periodic cell conducts perfectly by itself, so each one's conductivity, as a mean over directions, was summed with an added scattering rate η of 0.1 to 0.5 eV (a Lorentzian's half width), and fitted to 1/(ρ + aη) + cη. The result is the cells' mean ρ, and the extrapolation is our own. The atoms are at rest, so it leaves out phonons, as well as grain boundaries, surfaces, spin–orbit coupling and localisation beyond the cell.", "structures found by": "Three supercells of different shapes each had 106 Ru and 106 Al sites. In each, 25 random Ru atoms were replaced by Cu. Each cell was shaken and relaxed on the learned potential PET-MAD, and PBEsol then relaxed its atoms and its cell. The disorder is frozen in, and wasn't annealed. We didn't calculate whether the crystal would hold so much, or would hold it in this form, so a real film may instead have other defects, clusters or a second phase.", "our tests": "We compared about 680 of our results with about 3 defects for each 100 sites, in PBEsol, with the dilute limit by another method and program, which they needn't match exactly. In hosts with ample carriers, about 530 defects with no spin gave a median of 0.99 times that limit, with four fifths between 0.78 and 1.22 times, and all between 0.3 and 2.5. Another 70 weak scatterers, whose limit is under 5 µΩ·cm, gave 0.8 to 2.3 times, and 34 that were run with spin 0.2 to 1.9. In semimetals and other hosts with few carriers, 46 gave 0.1 to 3.3 times. That leaves out the cases that we call unresolved and ten whose guests lay in another place, and no larger amount was compared. The functionals share these errors, so their spread is no bound on them.", "lab check": "This method narrowly passed its lab check on crystals. r²SCAN (or PBEsol, for three with moments) was off by a factor of 1.32 on average, where our limit for passing is 1.35, against the measured residual resistivities of 21 crystals with 2 to 26% of vacancies or solutes. It gave 0.6 to 1.3 times the measured value, but 3.5 times for one nitride whose perfect crystal is unstable. It put in the right order all ten pairs that differ only in amount, and whose measured values differ by over 20%. None had interstitials or exchanged atoms, and none was of NiAl, TiN, Ru, Mo, Rh or Ir.", "results": {"r²SCAN": {"the residual resistivity, in µΩ·cm": 56.3, "the same from each cell alone, µΩ·cm": [55.8, 55.1, 58.1], "the same from η of 0.2 to 0.6 eV, µΩ·cm": 61.9, "the same for the perfect crystal, which should give zero, µΩ·cm": 0.2, "states at the Fermi level, per eV and atom": 0.35, "the perfect crystal's states there": 0.78}, "PBEsol": {"the residual resistivity, in µΩ·cm": 56.4, "the same from each cell alone, µΩ·cm": [57.3, 55.4, 56.6], "the same from η of 0.2 to 0.6 eV, µΩ·cm": 61.8, "the same for the perfect crystal, which should give zero, µΩ·cm": 0.2, "states at the Fermi level, per eV and atom": 0.4, "the perfect crystal's states there": 0.81}, "LDA": {"the residual resistivity, in µΩ·cm": 56.4, "the same from each cell alone, µΩ·cm": [57.5, 55.3, 56.5], "the same from η of 0.2 to 0.6 eV, µΩ·cm": 61.8, "the same for the perfect crystal, which should give zero, µΩ·cm": 0.2, "states at the Fermi level, per eV and atom": 0.4, "the perfect crystal's states there": 0.81}}, "the methods' range, as % of their mean": 0, "the resistivity over the number of defects for each 100 of all the sites, µΩ·cm": {"r²SCAN": 4.8, "PBEsol": 4.8, "LDA": 4.8}, "the relaxed cells, in PBEsol": {"density, g/cm³": 7.53, "the perfect crystal's density, g/cm³": 8.06, "swelling over the perfect crystal with as many sites, % by volume (unsure by 0.5 points or more)": -0.4, "the largest principal strain of any cell against the perfect crystal, at equal volumes, % (unsure by up to 2 points)": 0.5, "rms move of the atoms from their sites, Å": 0.07, "shortest and typical distance from an atom of the first element to the nearest of the second, Å": {"Cu–Cu": [2.9, 3.07], "Cu–Ru": [2.8, 2.87], "Cu–Al": [2.5, 2.57], "Ru–Ru": [2.92, 2.97], "Ru–Al": [2.45, 2.52], "Al–Al": [2.78, 2.88]}}, "the first cell": {"vectors, Å": [[0.003, -11.932, 5.931], [2.969, -5.958, -11.845], [14.855, 2.979, 2.964]], "atoms, Å": [["Al", 4.48, -10.47, -7.44], ["Al", 4.5, -16.42, -4.41], ["Al", 4.54, -13.4, -4.41], ["Al", 4.46, -13.35, -1.46], ["Al", 4.48, -10.44, -4.38], ["Al", 4.46, -10.43, -1.47], ["Al", 4.4, -10.42, 1.44], ["Al", 4.39, -10.43, 4.46], ["Al", 4.47, -7.45, -7.41], ["Al", 4.46, -7.49, -4.41], ["Al", 4.49, -7.5, -1.46], ["Al", 4.39, -7.49, 1.45], ["Al", 4.38, -7.47, 4.43], ["Al", 4.44, -4.5, -7.4], ["Al", 4.44, -4.48, -4.41], ["Al", 4.46, -4.51, -1.48], ["Al", 4.37, -4.49, 1.45], ["Al", 7.43, -10.45, -7.44], ["Al", 4.41, -13.37, 1.46], ["Al", 4.44, -1.43, -1.44], ["Al", 4.42, -1.44, 1.49], ["Al", 7.39, -16.42, -4.38], ["Al", 7.37, -13.42, -4.41], ["Al", 7.39, -13.41, -1.46], ["Al", 7.44, -10.45, -4.44], ["Al", 7.41, -10.41, -1.44], ["Al", 7.47, -10.42, 1.45], ["Al", 7.49, -10.43, 4.43], ["Al", 7.5, -7.47, -7.48], ["Al", 7.49, -7.47, -4.4], ["Al", 7.42, -7.46, -1.47], ["Al", 7.45, -7.49, 1.45], ["Al", 7.41, -7.51, 4.41], ["Al", 10.41, -13.44, -4.39], ["Al", 7.46, -4.49, -7.45], ["Al", 7.45, -4.49, -4.38], ["Al", 7.46, -4.5, -1.51], ["Al", 7.51, -4.47, 1.46], ["Al", 10.38, -10.36, -7.43], ["Al", 7.47, -13.41, 1.49], ["Al", 7.51, -1.48, -1.49], ["Al", 7.48, -1.46, 1.47], ["Al", 10.39, -7.45, -7.44], ["Al", 10.43, -4.48, -10.34], ["Al", 10.48, -13.42, -1.46], ["Al", 10.4, -10.37, -4.45], ["Al", 10.45, -10.41, -1.46], ["Al", 10.41, -10.44, 1.49], ["Al", 10.37, -10.37, 4.41], ["Al", 10.4, -7.47, -4.44], ["Al", 10.41, -7.47, -1.47], ["Al", 10.38, -7.44, 1.51], ["Al", 10.4, -7.5, 4.41], ["Al", 13.36, -13.47, -4.4], ["Al", 10.43, -4.51, -7.43], ["Al", 10.45, -4.53, -4.39], ["Al", 10.36, -4.53, -1.52], ["Al", 10.34, -4.54, 1.49], ["Al", 10.38, -4.47, 4.43], ["Al", 10.46, -1.46, -4.41], ["Al", 10.37, -1.47, -1.54], ["Al", 10.35, -1.46, 1.47], ["Al", 13.33, -7.41, -7.41], ["Al", 10.37, 1.54, 1.53], ["Al", 13.29, -13.43, -1.47], ["Al", 13.37, -10.4, -4.42], ["Al", 13.34, -10.41, -1.44], ["Al", 13.37, -10.44, 1.49], ["Al", 13.42, -10.39, 4.43], ["Al", 13.32, -7.45, -4.44], ["Al", 13.33, -7.5, -1.43], ["Al", 13.37, -7.45, 1.48], ["Al", 13.41, -7.5, 4.43], ["Al", 13.43, -7.5, 7.45], ["Al", 13.33, -4.5, -7.43], ["Al", 13.31, -4.5, -4.43], ["Al", 13.36, -4.53, -1.46], ["Al", 13.42, -4.55, 1.48], ["Al", 13.42, -4.5, 4.45], ["Al", 16.36, -10.47, -4.44], ["Al", 13.31, -1.44, -4.42], ["Al", 13.38, -1.42, -1.46], ["Al", 13.45, -1.44, 1.49], ["Al", 13.38, -1.46, 4.41], ["Al", 13.42, 1.55, 1.54], ["Al", 16.34, -4.47, -7.46], ["Al", 16.38, -13.44, -1.48], ["Al", 16.3, -10.42, -1.44], ["Al", 16.32, -10.44, 1.49], ["Al", 1.45, -13.39, 1.45], ["Al", 16.35, -7.43, -4.43], ["Al", 16.36, -7.47, -1.43], ["Al", 1.48, -10.45, -1.5], ["Al", 1.48, -10.44, 1.48], ["Al", 1.48, -10.43, 4.47], ["Al", 16.31, -4.47, -4.41], ["Al", 16.33, -4.52, -1.46], ["Al", 1.42, -7.5, -1.47], ["Al", 1.48, -7.47, 1.47], ["Al", 4.48, -13.44, -7.42], ["Al", 16.31, -1.48, -4.42], ["Al", 1.45, -4.43, -4.41], ["Al", 1.43, -4.48, -1.44], ["Al", 1.51, -4.51, 1.43], ["Al", 1.45, -1.42, -1.43], ["Al", 4.51, -7.41, -10.37], ["Cu", 2.98, -14.89, -2.94], ["Cu", 2.99, -11.91, -5.92], ["Cu", 2.98, -8.93, -8.88], ["Cu", 2.93, -5.97, -5.94], ["Cu", 2.94, -6.04, -2.93], ["Cu", 2.97, -2.91, -2.94], ["Cu", 5.95, -11.92, 2.97], ["Cu", 5.95, -8.99, -5.94], ["Cu", 5.92, -8.95, 5.95], ["Cu", 6.02, -5.98, -5.9], ["Cu", 5.94, -5.98, 2.94], ["Cu", 5.87, -2.93, -5.89], ["Cu", 5.96, -2.97, -0.02], ["Cu", 8.94, -11.93, -2.95], ["Cu", 8.98, -3.0, -5.92], ["Cu", 11.84, -11.93, -5.91], ["Cu", 11.93, -6.04, 5.9], ["Cu", 11.88, -3.03, -0.02], ["Cu", 11.89, -2.98, 2.92], ["Cu", 11.89, 0.09, 0.03], ["Cu", 14.85, -11.94, -2.93], ["Cu", 14.86, -8.89, -5.87], ["Cu", 14.86, -6.04, -2.97], ["Cu", 14.84, -2.99, -5.93], ["Cu", 14.78, -2.93, -2.9], ["Ru", 17.74, -8.91, -5.89], ["Ru", 2.98, -5.91, -11.76], ["Ru", 2.94, -14.83, -5.83], ["Ru", 2.99, -11.99, -3.01], ["Ru", 2.97, -11.98, -0.02], ["Ru", 2.99, -11.97, 2.96], ["Ru", 3.0, -8.9, -5.97], ["Ru", 2.97, -8.94, -3.0], ["Ru", 2.94, -8.95, -0.04], ["Ru", 2.97, -8.97, 2.97], ["Ru", 2.89, -5.98, -8.8], ["Ru", 2.95, -5.98, -0.09], ["Ru", 2.96, -5.96, 2.95], ["Ru", 3.02, -3.08, -5.89], ["Ru", 3.01, -2.98, -0.07], ["Ru", 3.0, 0.02, 0.01], ["Ru", 5.95, -14.89, -5.87], ["Ru", 5.9, -14.91, -2.84], ["Ru", 5.93, -11.88, -5.92], ["Ru", 5.99, -11.91, -2.93], ["Ru", 5.97, -11.95, 0.08], ["Ru", 5.9, -8.94, -8.86], ["Ru", 5.96, -8.93, -3.01], ["Ru", 5.94, -8.95, 0.04], ["Ru", 5.91, -8.98, 3.0], ["Ru", 5.89, -5.97, -8.77], ["Ru", 5.87, -5.93, -3.03], ["Ru", 5.94, -5.92, 0.04], ["Ru", 5.88, -2.92, -2.98], ["Ru", 5.94, -3.04, 2.84], ["Ru", 5.98, 0.03, -0.07], ["Ru", 8.89, -14.85, -2.92], ["Ru", 8.96, -11.99, -5.93], ["Ru", 8.93, -12.01, -0.06], ["Ru", 8.89, -11.92, 2.93], ["Ru", 8.88, -8.96, -5.96], ["Ru", 8.92, -9.01, -2.96], ["Ru", 8.94, -8.97, -0.02], ["Ru", 8.88, -8.94, 2.96], ["Ru", 8.88, -8.89, 5.94], ["Ru", 8.91, -5.95, -8.93], ["Ru", 8.86, -5.91, -5.93], ["Ru", 8.91, -6.0, -2.97], ["Ru", 8.89, -5.97, 0.01], ["Ru", 8.85, -5.97, 3.06], ["Ru", 8.91, -2.98, -3.03], ["Ru", 8.98, -2.97, -0.03], ["Ru", 8.97, -2.99, 2.94], ["Ru", 8.98, 0.04, -0.03], ["Ru", 11.86, -14.89, -2.93], ["Ru", 11.9, -11.91, -3.04], ["Ru", 11.9, -11.93, 0.0], ["Ru", 11.89, -11.9, 3.06], ["Ru", 11.96, -8.99, -5.95], ["Ru", 11.92, -8.95, -2.97], ["Ru", 11.87, -8.94, 0.05], ["Ru", 11.89, -8.93, 2.98], ["Ru", 11.88, -8.92, 5.97], ["Ru", 11.9, -5.97, -8.9], ["Ru", 11.89, -5.98, -5.91], ["Ru", 11.94, -5.98, -2.92], ["Ru", 11.87, -5.93, 0.04], ["Ru", 11.86, -5.89, 3.05], ["Ru", 11.91, -3.01, -5.88], ["Ru", 11.95, -2.98, -2.88], ["Ru", 11.9, -0.06, 2.93], ["Ru", 14.84, -14.87, -2.89], ["Ru", 14.9, -12.02, -0.05], ["Ru", 14.88, -11.97, 2.95], ["Ru", 14.93, -8.96, -3.01], ["Ru", 14.87, -8.97, -0.03], ["Ru", 14.86, -8.94, 2.94], ["Ru", 14.87, -8.95, 5.95], ["Ru", 14.9, -5.94, -5.88], ["Ru", 14.85, -5.97, -0.07], ["Ru", 14.84, -5.99, 2.98], ["Ru", 14.8, -5.95, 5.97], ["Ru", 14.83, -2.98, -0.05], ["Ru", 14.78, -2.99, 2.97], ["Ru", 14.87, 0.01, 0.02], ["Ru", 14.89, 0.02, 3.03]]}, "run_times": ["relaxations with the learned potential PET-MAD, and not DFT, 4 runs (212 atoms): 15 to 31 s each on 4 vCPUs (AMD EPYC, Intel Xeon).", "PBEsol relaxation, in VASP, 4 runs (212 atoms): 563 to 2,919 s each on 32 vCPUs (AMD EPYC).", "r²SCAN single point with optical matrix elements, in VASP, 6 runs (212 atoms): 1,900 to 5,140 s each on 32 vCPUs (AMD EPYC).", "PBEsol single point with optical matrix elements, in VASP, 6 runs (212 atoms): 965 to 3,016 s each on 32 vCPUs (AMD EPYC, Intel Xeon).", "LDA single point with optical matrix elements, in VASP, 6 runs (212 atoms): 1,872 to 2,987 s each on 32 vCPUs (AMD EPYC)."]}